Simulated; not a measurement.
{"formula": "La3Ir2Ge3", "space_group": "Cmcm", "property": "Bader charges", "method": {"name": "r²SCAN, with Bader's analysis of the density", "program": "our DFT code", "known_error": "In our tests on over 100 crystals, our DFT code's and VASP's mean charges of an element differed by 0.01 e in the median, and by about 0.3 e at most, in perchlorates, where our DFT code's match a calculation with all the electrons."}, "notes": ["Sites are numbered by element in the order of the structure's list, and are given only where an element's atoms differ by 0.05 e or more.", "A Bader charge is not an oxidation state: in a salt it's usually smaller, and in an alloy it also counts how the atoms share the space.", "Our own script averages the atoms' charges, and gives any maximum of the density on a bond between two like atoms of a non-metal or metalloid to those atoms.", "Electrons between the atoms, as in an electride, count as an atom's unless the density has a maximum there.", "The values leave out spin–orbit coupling."], "structure": {"cell": {"a": 4.328, "b": 11.377, "c": 14.993}, "sites": [["La", "4c", 0, 0.1486, 0.25], ["La", "8f", 0, 0.4252, 0.1059], ["Ir", "8f", 0, 0.2867, 0.606], ["Ge", "4c", 0, 0.8456, 0.25], ["Ge", "8f", 0, 0.1516, 0.0364]], "relaxed_in": "r²SCAN", "starting_structure": "a calculated one from the Alexandria database"}, "values": {"mean_charges_e": {"La": 1.46, "Ir": -1.41, "Ge": -0.52}, "charges_of_unlike_sites_e": {"Ge1": -1.05, "Ge2": -0.26}, "mean_basin_volumes_Å3": {"La": 22.7, "Ir": 25.1, "Ge": 22.1}}, "ground_state": {"method": "r²SCAN", "program": "our DFT code", "energy_above_hull_meV_per_atom": 37, "magnetic_order": "none"}, "run_times": {"this_property": ["Our DFT code, r²SCAN single point with Bader charges (16 atoms, 288 k-points): 31 s on 16 vCPUs (AMD EPYC)."]}}